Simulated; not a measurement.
{"formula": "SrMg2FeH8", "space_group": "P-3m1", "property": "Seebeck coefficient against doping and temperature", "of": {"carriers": "holes"}, "method": {"name": "Boltzmann equation at a constant relaxation time, on HSE06's bands with spin–orbit coupling", "program": "The DFT code and BoltzTraP2 26.3.1", "known_error": "In our only tests with gaps over 1 eV in r²SCAN, on three oxides and TiCoSb, whose gaps reach 2.2 eV, it fell short of all 14 measured coefficients, typically by a third. Our tests had bands that were fitted to HSE06's levels at fewer k-points."}, "notes": ["Each mass is that of one parabolic band with as many holes and the same conductivity or Seebeck coefficient.", "The values without an axis are for grains of all orientations side by side.", "While one sign of carrier conducts, the coefficient depends on how the relaxation time changes with energy, and not on its length. The second set of values has scattering in proportion to the density of states, which in doped crystals missed measurements by more, nearly always falling short, and sometimes had the wrong sign.", "Doping only moves the Fermi level in the static crystal's bands, which is crude at 10²¹ per cm³. Phonon drag and polarons are left out, and whether the crystal can be so doped or so heated isn't calculated.", "The remaining notes are on the crystal's structure and ground state.", "The gap in r²SCAN is typically 20 to 30% too narrow, by our tests."], "caution": "Some of these results are doubtful; see the notes after them.", "values": {"net_doping_per_cm3": [1e+18, 1e+19, 1e+20, 1e+21], "seebeck_coefficient_microvolt_per_K": {"300 K": [831, 632, 434, 237], "600 K": [889, 690, 492, 294], "900 K": [926, 727, 529, 331]}, "seebeck_coefficient_with_scattering_by_density_of_states_microvolt_per_K": {"300 K": [756, 558, 361, 179], "600 K": [876, 678, 480, 287], "900 K": [948, 750, 552, 356]}, "seebeck_coefficient_by_axis_microvolt_per_K": {"a": {"300 K": [838, 640, 442, 247], "600 K": [906, 708, 510, 312], "900 K": [943, 744, 546, 348]}, "c": {"300 K": [821, 622, 424, 224], "600 K": [858, 659, 460, 260], "900 K": [887, 688, 490, 291]}}, "conductivity_over_relaxation_time_1e18_per_ohm_m_s": {"300 K": [0.0025, 0.025, 0.25, 2.3], "600 K": [0.0016, 0.016, 0.16, 1.5], "900 K": [0.0012, 0.012, 0.12, 1.2]}, "conductivity_over_relaxation_time_by_axis_1e18_per_ohm_m_s": {"a": {"300 K": [0.0021, 0.021, 0.21, 2.0], "600 K": [0.0015, 0.015, 0.15, 1.5], "900 K": [0.0013, 0.013, 0.13, 1.3]}, "c": {"300 K": [0.0032, 0.032, 0.32, 3.0], "600 K": [0.0017, 0.017, 0.17, 1.6], "900 K": [0.0011, 0.011, 0.11, 1.1]}}, "fermi_level_below_the_valence_band_top_eV": {"300 K": [-0.19, -0.13, -0.07, -0.01], "600 K": [-0.44, -0.32, -0.2, -0.08], "900 K": [-0.7, -0.52, -0.34, -0.16]}, "conductivity_mass_in_electron_masses": {"300 K": [11, 11, 11, 12], "600 K": [18, 18, 18, 19], "900 K": [23, 23, 23, 23]}, "seebeck_mass_in_electron_masses": {"300 K": [14, 14, 14, 13], "600 K": [11, 11, 11, 10], "900 K": [9.5, 9.5, 9.5, 9.4]}, "highest_power_factor_over_relaxation_time_1e10_W_per_m_K2_s": {"300 K": 13, "600 K": 13, "900 K": 13}, "doping_at_that_power_factor_per_cm3": {"300 K": 1e+21, "600 K": 1e+21, "900 K": 1e+21}, "seebeck_coefficient_at_that_power_factor_microvolt_per_K": {"300 K": 237, "600 K": 294, "900 K": 331}, "gap_of_these_bands_eV": 3.86}, "structure": {"cell": {"a": 4.468, "c": 6.539}, "sites": [["Sr", "1a", 0, 0, 0], ["Mg", "2d", "1/3", "2/3", 0.3791], ["Fe", "1b", 0, 0, 0.5], ["H", "2d", "1/3", "2/3", 0.0882], ["H", "6i", 0.1611, 0.8389, 0.643]], "relaxed_in": "r²SCAN", "starting_structure": "a calculated one from the Materials Project"}, "ground_state": {"method": "r²SCAN", "program": "dft", "energy_above_hull_meV_per_atom": 0, "magnetic_order": "none"}, "notes_on_the_results": {"notes": ["The holes are so heavy that they may hop rather than move in bands, which the calculation assumes.", "HSE06's levels were calculated at every k-point. A rough fit to them, from r²SCAN's bands, served only to choose the first of those k-points.", "The bands have a gap of 3.86 eV, against a gap of 2.25 eV in r²SCAN with spin–orbit coupling.", "Within 0.3 eV of their top, the valence bands have maxima at Γ (one valley), at L (3 valleys, 0.01 eV lower), at L (3 valleys, 0.12 eV lower) and at H (2 valleys, 0.19 eV lower). Valleys with a barrier of under 15 meV between them count as one. Where two bands cross, the interpolation can make the crossing look like a valley.", "The sums count the calculated bands' states within 1.2 eV of the band edges, with BoltzTraP2's limit on the Fermi function's argument (fd._FD_XMAX) set to 60. For the second set, our script finds the mean squared velocity at each energy in bins of 0.005 meV, on up to eight randomly shifted k-meshes.", "BoltzTraP2 interpolated the bands from 214 k-points that symmetry leaves distinct, and misses further points near the edges by about 1 meV. As a check, the sums were repeated with those further points in the interpolation, with other random shifts. That changes the given tables of Seebeck coefficients and conductivities by 1% or less, with a coefficient's size taken as at least 86 μV/K and at most 500.", "The highest power factor is sought among the dopings of 10¹⁷ to 10²¹ per cm³ that give the coefficient the carriers' own sign, and leave the Fermi level within 0.5 eV of the gap. At 300, 600 and 900 K it is still rising at one of those limits."]}, "run_times": {"this_property": ["r²SCAN+SOC single point with band energies, 6 runs (12 atoms, 100 k-points): from 5 s (bands at 19 k-points) to 15 s (bands at 12 k-points) on 16 vCPUs (Intel Xeon), summing to 67 s.", "Gaussian-process model of a hybrid's correction to the bands, 5 runs: 1 to 2 s each on 4 vCPUs (AMD EPYC), summing to 7 s.", "HSE06+SOC single point with band energies, 4 runs (12 atoms, 75 k-points, light settings): from 35 s to 87 s (both of those: bands at 18 k-points) on 16 vCPUs, summing to 4.3 min.", "HSE06+SOC single point with band energies, 3 runs (12 atoms, 75 k-points, light settings): from 62 s (bands at 19 k-points) to 4.4 min (bands at 229 k-points) on 16 vCPUs (Intel Xeon), summing to 8.5 min.", "BoltzTraP2, band interpolation and Boltzmann transport, 2 runs (12 atoms, 6 bands): 21 s (214 irreducible k-points) and 26 s (254 irreducible k-points) on 4 vCPUs (AMD EPYC).", "BoltzTraP2, band interpolation and search for valleys (12 atoms, 6 bands, 214 irreducible k-points): 4 s on 4 vCPUs (AMD EPYC).", "Together these used 3.8 vCPU-hours."]}}